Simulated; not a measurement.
{"formula": "Mg2Ir3Al9", "space_group": "Cmcm", "property": "optical response and colour of a metal", "method": {"name": "r²SCAN", "program": "dft", "known_error": "In our tests on 21 metals, its reflectance near 633 nm missed the measured one by 4 percentage points in the median, but by 19 to 28 in copper, TiN and AuAl₂, and in an earlier test by 38 in VN."}, "notes": ["The spectrum is that of independent particles, without local fields or spin–orbit coupling. The free electrons' damping isn't calculated, but taken as 0.1 eV. The transitions between bands are smeared by 0.1 eV, and their lifetimes, which would smooth peaks and dips, are left out.", "A reflectance is a flat surface's at normal incidence, and the colour is that of its mirror reflection in daylight. They and ε are means over polarisations. The film is free-standing and has that mean ε, and the sunlight is AM1.5G. The sphere is far smaller than the wavelength, and a value for a range is a mean over photon energy. The dip is the lowest clear local minimum from 390 to 750 nm, and its place is only rough.", "The lowest plasmon is taken as the first energy at which ε₁ rises through zero with an ε₂ under 2, or under 5 if that zero is sharp. The strongest peak of energy loss can lie far higher. Over 8 eV ε₁ often grazes zero, so the plasmon can be many eV wide, and another zero could have counted. Its energy hasn't been tested against measurement."], "values": {"unscreened_plasma_energy_of_free_electrons_eV": 3.55, "least_unscreened_plasma_energy_over_polarisations_eV": 2.84, "polarisation_of_plasmon_and_onset": "along b", "lowest_plasmon_eV": 18.2, "interband_onset_eV": null, "reflectance_percent": {"450 nm": 44, "550 nm": 50, "633 nm": 52, "650 nm": 53}, "permittivity_at_633_nm": {"ε1": 0.44, "ε2": 16}, "dip_in_reflectance": {"wavelength_nm": 440, "reflectance_percent": 44}, "interband_ε2": {"0.5 eV": 61, "0.75 eV": 48, "1 eV": 34, "1.25 eV": 28, "1.5 eV": 19, "2 eV": 16, "3 eV": 14, "5 eV": 10}, "colour_CIELAB": {"L*": 76, "a*": 1, "b*": 6, "C*": 6}, "sunlight_absorbed_by_an_opaque_piece_percent": 44, "daylight_through_a_10_nm_film_percent": 30, "width_of_hyperbolic_range_eV": 0.0, "absorption_of_a_small_sphere_in_water_um2_per_um3": {"400 to 700 nm": 16, "700 to 1350 nm": 5.7}, "mean_interband_ε2_from_800_to_2500_nm": 36}, "structure": {"cell": {"a": 12.791, "b": 7.471, "c": 9.411}, "sites": [["Mg", "8g", 0.1626, 0.1608, 0.25], ["Ir", "4a", 0, 0, 0], ["Ir", "8e", 0.3267, 0, 0], ["Al", "4c", 0, 0.873, 0.25], ["Al", "8f", 0, 0.3335, 0.0597], ["Al", "8g", 0.108, 0.553, 0.25], ["Al", "16h", 0.1665, 0.1692, 0.5721]], "relaxed_in": "r²SCAN", "starting_structure": "a guess, made by putting other elements into another crystal's structure, and relaxing or resizing it with learned potentials"}, "ground_state": {"method": "r²SCAN", "program": "dft", "energy_above_hull_meV_per_atom": 30, "magnetic_order": "none"}, "notes_on_the_results": {"notes": ["The free electrons' plasma energy is 3.55 eV (3.7 along a, 4.0 along b and 2.8 along c). The plasmon is given for light polarised along b, where the crystal conducts best. That polarisation's ε₁ first rises through zero at 2.58 eV, but with an ε₂ of 11 that is too damped to count as a plasmon. The lowest zero that is sharp, or has little loss, is the plasmon at 18.20 eV.", "Up to 8 eV, the mean ε₂ of the transitions between bands has a local peak of 16 at 3.6 eV. For light polarised along b, the ε₂ of the transitions between bands is already over 1 at 0.3 eV, the lowest energy that is looked at, so no onset is given. A clear window, in which it stays under 1 just above the plasmon, is looked for only where the plasmon lies under 5 eV.", "At 633 nm, by axis, ε is −4.4 + 16i along a, −4.5 + 16i along b and 10 + 16i along c. Depending on the polarisation, it reflects 56% along a, 56% along b and 44% along c, a contrast of 12 points.", "The absorption of a small sphere of it in water has no strong, clear peak between 0.5 and 5 eV, but rises to 50 μm² per μm³ by 5 eV. The sphere's plasmon needs ε₁ near −3.5 and a small ε₂.", "From 1.17 eV to 2.60 eV, ε₁ is negative for one polarisation and positive for another, and that is the widest of several such stretches. But to count as hyperbolic it has to be larger in size than ε₂ in both, and no such range is 0.05 eV wide. Within that stretch it comes nearest at 1.52 eV, where ε is −8.1 + 22i along a, −10 + 22i along b and 6.0 + 13i along c."]}, "run_times": {"this_property": ["r²SCAN single point with independent-particle optics (28 atoms, 144 k-points, 36-point k-mesh for the optics, 265 bands, k·p interpolation between the k-points): 61 s on 16 vCPUs (AMD EPYC)."]}}